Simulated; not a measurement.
{"material": "A free film of polar orthorhombic (Pca2₁) Hf0.5Zr0.5O2 with (001) faces, 3 layers of cations thick, in a 1×2 cell, at its crystal's own lattice, with 1 × (O²⁻ added on the polarisation's positive face and O²⁻ taken off on its negative one) in the cell", "series": ["A free film of polar orthorhombic (Pca2₁) Hf0.5Zr0.5O2 with (001) faces, in a 1×2 cell, at its crystal's own lattice, with 1 × (O²⁻ added on the polarisation's positive face and O²⁻ taken off on its negative one) in the cell. What changes is the thickness.", "A free film of a compound in the phase polar orthorhombic (Pca2₁) with (001) faces, 3 layers of cations thick, in a 1×2 cell, at its crystal's own lattice, with 1 × (O²⁻ added on the polarisation's positive face and O²⁻ taken off on its negative one) in the cell. What changes is the compound."], "method": "Plane-wave PAW DFT in VASP 6.6.1, with static nuclei and a 600 eV cutoff, on a neutral periodic film of Zr6Hf6O24 with 14 Å of vacuum and a dipole correction. It was cut from the crystal's r²SCAN+rVV10 structure (indexed on a cell of 5.249, 5.038 and 5.061 Å at 90.0°, 90.0° and 90.0°), with a face of 5.038 × 10.498 Å at 90.0°. Hf and Zr fill alternate planes, which cross the film. Energies are on a 2×1 k-mesh that is shifted off Γ. Levels are on a 2×1 one with Γ, which can miss a band's edge, and so are HSE06's energies, as differences from r²SCAN+rVV10's. One-shot HSE06 is HSE06's energy and levels on r²SCAN+rVV10's orbitals, without self-consistency. There is no vibrational energy, substrate or electrode. The learned potential PET-MAD, with an electrostatic term of ours, relaxed 738 arrangements of a face on 1 cut of the crystal, with the inside held, and then 77 whole films. It also relaxed 22 starts made from the forms that like films take at another thickness or strain, in a smaller cell or in a like compound, or from its own with Hf and Zr exchanged. This film comes from such a start. With steps from PET-MAD, r²SCAN+rVV10 relaxed 7 structures, and this is the lowest that keeps the phase. The others ended -0.80, -2.00, -2.56, -2.58, -3.15 and -3.23 eV from it. One that only DFT keeps may have little or no barrier against leaving its phase. No larger cell was searched, and no other phase unless this film or a like one fell into it. Its cations were cut only as they can be in the face's smallest cell. Every atom was free, with no symmetry. The other functionals' values are single points on that structure and on its crystal's. By our own marks, a film keeps its phase if at most a twentieth of its middle layers' bonds break, as few are new, and as vectors they lie within 0.35 Å of the crystal's on average. A bond that moves by over 1.2 Å counts as broken.", "known_errors": ["We have no measured energy for this sort of ending.", "The crystals' ionisation energies in HSE06, one-shot or self-consistent, against 9 from photoemission on oxides and GaN: 7% off on average (our mark is 10%), and 3 are too large in size; the changes between them are 71% off (mark 50%), and 24 of 27 go the right way. This missed our marks.", "A search with twice the effort, from another seed, found a lower form, by over 0.02 J/m², in 3 of 34 films with an ending or moved ions that keep their phase. The largest gain was 0.09 J/m², or 8% of their mean surface energy.", "The records give the forms so found, but a film with no such start may have missed as much.", "In PBEsol, Quantum ESPRESSO's energies for each area differ from VASP's by 1.1% on average, in 82 of our bare films.", "On average over the 306 of our bare Hf0.5Zr0.5O2 films that had both, one-shot HSE06 differs from self-consistent HSE06 by 0.2% in the energy for each area, +0.05 eV (+0.6%) in the ionisation energy and +0.13 eV (+2.4%) in the gap."], "doubts": ["Some of these results are doubtful; see the notes after them."], "thickness_at_the_crystal's_density_nm": 0.76, "r²SCAN+rVV10_phase": "Of the 56 bonds that its middle has as cut, it has broken 2, and it has made 2 new. As vectors they lie 0.34 Å from the crystal's. The coordination there is 6.5. So it keeps its phase. It is only metastable, as another film that was found lies 3.23 eV a cell (269 meV per cation) lower in r²SCAN+rVV10, at the same lattice. Of the 56 bonds that that one's middle has as cut, it has broken 18, and it has made 6 new. As vectors they lie 0.88 Å from the crystal's. The coordination there is 5.9. So it has left its phase, as it was cut. Of the compound's crystals that we calculated, each turned and strained to fit, the nearest to its middle is tetragonal (P4₂/nmc), with the atoms a root-mean-square 0.43 Å off, and the next is polar orthorhombic (Pca2₁), at 0.51 Å. That is no close fit.", "energies": {"about": "The film's energy over that of its crystal, for the area of its two faces, so it's their mean.", "surface_energy_J_per_m2": {"r²SCAN+rVV10": 2.248, "r²SCAN": 1.992, "PBEsol": 1.868, "LDA": 2.132, "one-shot HSE06": 1.848, "HSE06": 1.843, "spread_as_percent_of_the_main_value": 18}, "the_compound's_usual_phase": "monoclinic (P2₁/c)", "the_film's_energy_over_that_phase's_crystal_meV_per_cation": {"r²SCAN+rVV10": 1276.0, "r²SCAN": 1151.5, "PBEsol": 1083.3, "LDA": 1217.1, "one-shot HSE06": 1083.3, "HSE06": 1081.3}, "its_own_crystal's_part_of_that_meV_per_cation": {"r²SCAN+rVV10": 39.3, "r²SCAN": 55.3, "PBEsol": 55.8, "LDA": 43.9, "one-shot HSE06": 66.7, "HSE06": 67.1}, "energy_of_the_change_from_the_bare_film_eV": {"for": "each pair of charges", "r²SCAN+rVV10": -1.963, "r²SCAN": -2.027, "PBEsol": -2.048, "LDA": -1.927, "one-shot HSE06": -2.053, "HSE06": -2.06, "methods_agree_on_the_sign": "yes"}}, "r²SCAN+rVV10_stress": {"about": "The film's stress beyond its crystal's, as the mean of its two faces. It's positive where a face would shrink, and x is along the cell's first axis.", "surface_stress_N_per_m": {"xx": -0.27, "yy": 0.95, "xy": 0.54}}, "r²SCAN+rVV10_polarisation": {"the_crystal's_bound_charge_by_formal_charges": "1.83 e on each face of the cell (55 μC/cm²), positive on the bottom", "opposite_charge_of_the_moved_ions_e": 2, "cations'_mean_shift_against_the_anions_along_x_y_and_the_normal_A": {"in_the_crystal": [0.0, 0.0, -0.289], "in_the_film's_middle": [-0.04, 0.054, -0.313]}, "about_that_shift": "The film's is the crystal's, plus the mean change in each middle cation's offset from the centre of the 8 anions that are its nearest in the unstrained crystal. ", "that_shift_in_the_middle_along_the_crystal's_as_percent_of_it": 108}, "levels_eV": {"the_top's_vacuum_over_the_bottom's": {"r²SCAN+rVV10": -0.75, "r²SCAN": -0.76, "PBEsol": -0.69, "LDA": -0.68, "HSE06": -0.83}, "about_the_edges": "Against the vacuum beside each face. The film's own edges are its last filled and first empty levels, wherever in the film they lie. The crystal's edges are those of the bulk, placed by the mean potential at the middle layers' cations, so they leave out surface states and confinement.", "the_film's_own_edges": {"r²SCAN+rVV10": {"top": {"ionisation_energy": 7.12, "electron_affinity": 3.78}, "bottom": {"ionisation_energy": 7.88, "electron_affinity": 4.54}, "gap": 3.34}, "one-shot HSE06": {"top": {"ionisation_energy": 7.89, "electron_affinity": 3.34}, "bottom": {"ionisation_energy": 8.65, "electron_affinity": 4.1}, "gap": 4.55}, "HSE06": {"top": {"ionisation_energy": 7.82, "electron_affinity": 3.41}, "bottom": {"ionisation_energy": 8.65, "electron_affinity": 4.24}, "gap": 4.41}}, "the_crystal's_edges": {"r²SCAN+rVV10": {"top": {"ionisation_energy": 7.75, "electron_affinity": 3.17}, "bottom": {"ionisation_energy": 8.51, "electron_affinity": 3.93}, "gap": 4.58}, "one-shot HSE06": {"top": {"ionisation_energy": 8.5, "electron_affinity": 2.67}, "bottom": {"ionisation_energy": 9.26, "electron_affinity": 3.43}, "gap": 5.83}, "HSE06": {"top": {"ionisation_energy": 8.49, "electron_affinity": 2.76}, "bottom": {"ionisation_energy": 9.32, "electron_affinity": 3.59}, "gap": 5.73}}, "change_in_the_crystal's_ionisation_energy_from_the_bare_film_as_the_faces'_mean": {"r²SCAN+rVV10": 0.62, "one-shot HSE06": 0.62, "HSE06": 0.64, "methods_agree_on_the_sign": "yes"}}, "r²SCAN+rVV10_structure": {"about": "Coordinations are Hoppe's effective ones, with their weighted bond lengths. An anion's charge is Bader's, with its hydrogens'. A face's anions are those down to 1.2 Å under its outer layer of cations.", "space_group_within_0.05_A": "P1", "its_cut_leaves_two_like_faces": false, "the_crystal": {"coordination": 6.8, "bond_A": 2.139, "bader_charge_e": 2.67, "anions": ["8 O on 3 cations at 2.11 Å, -1.33 e", "8 O on 4 cations at 2.18 Å, -1.34 e"]}, "layers_of_cations_from_the_top": {"coordination": [5.1, 6.5, 4.7], "bond_A": [2.074, 2.127, 2.045], "bader_charge_e": [2.58, 2.65, 2.57]}, "spacings_between_them_A": [2.505, 2.534], "their_changes_from_the_crystal's_percent": [-1.0, 0.1], "each_face's_anions_and_any_foreign_ones_inside": {"top": ["3 O on 2 cations at 2.00 Å, -1.23 e", "4 O on 3 cations at 2.17 Å, -1.33 e", "1 O on 4 cations at 2.19 Å, -1.36 e"], "bottom": ["5 O on 2 cations at 1.97 Å, -1.23 e", "1 O on 4 cations at 2.25 Å, -1.35 e"]}, "cell_A": [[5.038, 0.0, 0.0], [-0.003, 10.498, 0.0], [0.0, 0.0, 21.6]], "fractional_positions": {"O": "0.5255 0.8469 0.6757; 0.5050 0.5735 0.6741; 0.5169 0.1209 0.6690; 0.1094 0.3055 0.6018; 0.9661 0.0418 0.5942; 0.0792 0.8007 0.5913; 0.9394 0.5549 0.5890; 0.5648 0.3686 0.5659; 0.4625 0.6189 0.5585; 0.5598 0.8685 0.5579; 0.4785 0.1082 0.5526; 0.9413 0.1723 0.4901; 0.9741 0.6454 0.4701; 0.0402 0.4020 0.4681; 0.0655 0.9169 0.4631; 0.5285 0.3722 0.4461; 0.4697 0.6261 0.4438; 0.5382 0.8668 0.4410; 0.4892 0.1233 0.4335; 0.9728 0.1033 0.3659; 0.9962 0.6992 0.3538; 0.9817 0.3904 0.3495; 0.4612 0.5776 0.3292; 0.4443 0.8888 0.3243", "Zr": "0.7057 0.7205 0.6244; 0.7634 0.1990 0.6105; 0.2957 0.2624 0.5068; 0.2589 0.7597 0.5039; 0.8275 0.2638 0.4038; 0.6182 0.7342 0.3622", "Hf": "0.3365 0.9720 0.6224; 0.2857 0.4848 0.6152; 0.7267 0.5127 0.5022; 0.7342 0.9978 0.4958; 0.2705 0.9902 0.3877; 0.1689 0.5402 0.3858"}}, "notes_on_the_results": {"doubts": ["Any faces with which it leaves its phase are passed over, so its faces needn't be those that it has at other thicknesses.", "The bare film that its change counts from is only metastable, 0.79 J/m² over one that has left the phase, in r²SCAN+rVV10.", "No barrier towards the lower film was calculated, so this one may only rest on a shoulder on the way there."]}, "run_times": ["a crystal's r²SCAN+rVV10 relaxation in VASP, with steps from PET-MAD, 6 runs (12 to 24 atoms): 219 to 776 s each on 16 vCPUs (AMD EPYC, Intel Xeon).", "a search of the faces with the learned potential PET-MAD, 5 runs (18 to 36 atoms): 143 to 473 s each on 16 vCPUs (AMD EPYC, Intel Xeon).", "a film's r²SCAN+rVV10 relaxation in VASP, with steps from PET-MAD, 9 runs (36 atoms): 443 to 2,237 s each on 16 vCPUs (AMD EPYC, Intel Xeon).", "relaxations with the learned potential PET-MAD, 5 runs (18 to 36 atoms): 29 to 99 s each on 8 vCPUs (AMD EPYC, Intel Xeon).", "a film's single points in VASP, in r²SCAN+rVV10, r²SCAN, PBEsol and the LDA, with Bader's charges by critic2 (36 atoms): 433 s on 16 vCPUs (AMD EPYC).", "a film's one-shot HSE06 single point in VASP, after one in r²SCAN+rVV10, 2 runs (18 to 36 atoms): 154 to 244 s each on 16 vCPUs (AMD EPYC, Intel Xeon).", "a film's HSE06 single point in VASP, after one in r²SCAN+rVV10, 2 runs (18 to 36 atoms): 896 to 1,325 s each on 16 vCPUs (AMD EPYC).", "a crystal's single points in VASP, in r²SCAN+rVV10, r²SCAN, PBEsol and the LDA, with Bader's charges by critic2, 2 runs (12 to 24 atoms): 192 to 470 s each on 8 vCPUs (AMD EPYC).", "a crystal's one-shot HSE06 single point in VASP, after one in r²SCAN+rVV10 (24 atoms): 182 s on 16 vCPUs (AMD EPYC).", "a crystal's HSE06 single point in VASP, after one in r²SCAN+rVV10, 3 runs (12 to 24 atoms): 653 to 1,308 s each on 32 vCPUs (AMD EPYC, Intel Xeon).", "a crystal's single points in VASP, in r²SCAN+rVV10, r²SCAN, PBEsol and the LDA, with Bader's charges by critic2, 2 runs (12 atoms): 215 to 322 s each on 16 vCPUs (AMD EPYC).", "a crystal's one-shot HSE06 single point in VASP, after one in r²SCAN+rVV10, 3 runs (12 atoms): 125 to 210 s each on 8 vCPUs (AMD EPYC).", "a film's r²SCAN+rVV10 relaxation in VASP, with steps from PET-MAD, 2 runs (18 atoms): 250 to 322 s each on 8 vCPUs (AMD EPYC, Intel Xeon).", "a film's single points in VASP, in r²SCAN+rVV10, r²SCAN, PBEsol and the LDA, with Bader's charges by critic2 (18 atoms): 301 s on 8 vCPUs (Intel Xeon).", "a crystal's HSE06 single point in VASP, after one in r²SCAN+rVV10 (12 atoms): 576 s on 16 vCPUs (Intel Xeon)."]}